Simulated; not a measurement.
{"formula": "Mg4SnSe6", "space_group": "Cc", "property": "point defect", "of": {"defect": "Sb on Sn's site"}, "method": {"name": "DD-RSH-CAM supercell at one k-point, with the atoms held where r²SCAN+rVV10 left them after a search in PBEsol, and corrected for its size", "program": "VASP 6.6.1, with our DFT code for the band gap and the permittivities, and pydefect 0.10.1 for the correction", "known_error": "Seventeen donors' levels were 0.19 eV from measured ones on average, but the six deeper than 0.1 eV were 0.4 off and the worst 1.7."}, "notes": ["Charges from +1 to −1 were calculated, in a supercell of 66 atoms whose images lie 12.8 Å apart. There, at one mean-value k-point, away from Γ, VASP relaxed eleven defect structures with PBEsol, and then, with r²SCAN+rVV10, the best at each charge that the defect held. A relaxation stops, often at its first step in the second functional, once it is predicted to gain under 4 meV more in the first or 8 meV in the second, and that gain is counted. One that runs out of steps may have up to 50 meV left. The size correction (after Kumagai and Oba) uses a static permittivity of 9.3 to 11.1 by axis.", "Only the nearest neighbours are listed, so longer bonds may be left out.", "The remaining notes are on the crystal's structure and ground state.", "The gap in r²SCAN+rVV10 is typically 20 to 30% too narrow, by our tests."], "caution": "Some of these results are doubtful; see the notes after them.", "values": {"host_band_gap_eV": 3.32, "stable_charges": [1, -1], "further_charges_may_be_stable": true, "transition_levels": [{"charges": "+1/-1", "above_valence_band_eV": 2.34, "below_conduction_band_eV": 0.99}]}, "structure": {"cell": {"a": 12.886, "b": 7.339, "c": 13.01, "beta": 108.16}, "sites": [["Mg", "4a", 0, 0.1007, 0], ["Mg", "4a", 0.1253, 0.1031, 0.7897], ["Mg", "4a", 0.152, 0.3814, 0.4848], ["Mg", "4a", 0.3499, 0.1494, 0.1223], ["Sn", "4a", 0.4153, 0.2772, 0.7435], ["Se", "4a", 0.0331, 0.2228, 0.5891], ["Se", "4a", 0.1172, 0.2661, 0.2883], ["Se", "4a", 0.1707, 0.266, 0.9825], ["Se", "4a", 0.3288, 0.0164, 0.8035], ["Se", "4a", 0.345, 0.2156, 0.5418], ["Se", "4a", 0.3928, 0.4018, 0.2919]], "relaxed_in": "r²SCAN+rVV10", "starting_structure": "a calculated one from the Alexandria database"}, "ground_state": {"method": "r²SCAN+rVV10", "program": "our DFT code", "energy_above_hull_meV_per_atom": 100, "magnetic_order": "none"}, "notes_on_the_results": {"notes": ["VASP then ran DD-RSH-CAM on three of the defect's structures and on the perfect cell, with the atoms held. Those are the states that were stable in r²SCAN or might become so, and the hybrid hasn't tested any other charge. The valence-band top is the perfect cell's highest level, moved by r²SCAN's step from its k-point to the true top, and the gap of 3.3 eV is DD-RSH-CAM's by our DFT code. These values leave out spin–orbit coupling, which narrows the ground state's gap by 0.07 eV. DD-RSH-CAM's share of exact exchange falls from 100% at short range to 18% at long range, which is the inverse of the crystal's electronic permittivity, and is half way between at 0.4 Å.", "As the Fermi level rises through the gap, the defect's charge goes from +1 to −1. (+1/−1) lies 2.34 eV above the valence-band top and 0.99 eV below the conduction-band bottom. It takes more than one electron at once, but there the charge 0 lies 0.05 eV higher, so near that a negative U isn't shown.", "Counting from the valence-band top, the study from r²SCAN+rVV10's energies, in HSE06's gap of 2.7 eV, has (+1/−1) at 1.81 eV. That puts (+1/−1) 0.87 eV below HSE06's conduction-band bottom.", "At a charge of +1, it has 4 Se at 2.47 to 2.52 Å, where Sn had 4 Se at 2.46 to 2.54 Å. At a charge of −1, it has 4 Se at 2.61 to 2.78 Å, where Sn had 4 Se at 2.46 to 2.54 Å, and lies 0.6 Å off the site, and one Se atom has moved 0.8 Å away from the defect's site.", "At a charge of −1, DD-RSH-CAM leaves a force of 0.9 eV/Å, net of any in the perfect cell, on an atom, so that state might gain up to some tenths of an eV by relaxing."]}, "run_times": {"this_property": ["Our DFT code, r²SCAN DFPT permittivity and Born charges with their ground state (22 atoms, 30 k-points, further k-points of its own for the field's response): 2.6 min on 16 vCPUs (Intel Xeon).", "Our DFT code, RPA@r²SCAN dielectric matrix at one q-point with its ground state (22 atoms, 3 k-points, 2,438 empty bands, 100 eV screening cutoff): 3.7 min on 16 vCPUs (Intel Xeon).", "Our DFT code, DD-RSH-CAM single point (22 atoms, 18 k-points): 3.2 min on 32 vCPUs (Intel Xeon).", "Our DFT code, DD-RSH-CAM's screened stand-in single point with band energies (22 atoms, 18 k-points, bands at 1 k-point): 4.8 min on 32 vCPUs (Intel Xeon).", "Our DFT code, r²SCAN single point (22 atoms, 18 k-points): 14 s on 4 vCPUs (AMD EPYC).", "Our DFT code, r²SCAN single point (22 atoms, 64 k-points): 22 s on 16 vCPUs (Intel Xeon).", "Our DFT code, r²SCAN single point with band energies, 4 runs (22 atoms): from 17 s (32 k-points, bands at 4 k-points) to 44 s (18 k-points, bands at 61 k-points) on 16 vCPUs (Intel Xeon), summing to 1.9 min.", "Our DFT code, HSE06 single point with band energies (22 atoms, 18 k-points, bands at 1 k-point): 2.5 min on 32 vCPUs (Intel Xeon).", "Our DFT code, r²SCAN DFPT Γ-point phonons, permittivity and Born charges with their ground state (22 atoms, 30 k-points, further k-points of its own for the field's response): 5.4 min on 16 vCPUs (Intel Xeon).", "pydefect, finite-size charge corrections, 12 runs: 2 to 3 s each on 4 vCPUs (Intel Xeon), summing to 30 s.", "Its runs, timed or not, include those on the perfect crystal, and the semilocal search for the defect's structures."]}}